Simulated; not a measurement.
{"formula": "TbCoSn", "space_group": "Pnma", "property": "altermagnetism and spin splitting", "method": {"name": "r²SCAN", "program": "Our DFT code and BoltzTraP2 26.3.1", "known_error": "Its classing of a given order agreed with a second analysis for all 137 antiferromagnets in our tests, and r²SCAN overstated the largest splitting by 40% in the one metal that we set against photoemission (Yang et al., arXiv:2405.12575)."}, "notes": ["A mean splitting is over a k-mesh with points where symmetry allows no splitting, which in our tests made it typically 5% too low, and can hide most of a small one.", "The class leaves out the moments of the 4f electrons that are held in the core, and so holds only while those have no order of their own.", "The remaining notes are on the crystal's structure and ground state.", "A real form can lie above another if it is made at high pressure or temperature. DFT can also misrank two forms, as r²SCAN puts rutile above anatase, and hcp Co above bcc.", "Tb is calculated as trivalent, with its 4f electrons held in the core, so their moment and levels are left out. Its PAW file is pslibrary's, regenerated with an added f projector that was set by agreement with VASP.", "r²SCAN puts the magnetic metals Cr, Fe and Co too low in energy beside many of their compounds, so one that has been made can seem unstable, most of all where that element is among its competing phases.", "The ground state's values with spin–orbit coupling are our DFT code's without it, plus the changes that VASP finds in r²SCAN, since our DFT code can't add it with our PAW files that hold 4f electrons in the core.", "r²SCAN can give a metal moments that are too large, or that the real one lacks, and can choose the wrong order."], "caution": "The crystal's structure or ground state is in some doubt; see the notes after the results.", "structure": {"cell": {"a": 7.4, "b": 4.599, "c": 7.443}, "sites": [["Tb", "4c", 0.0248, 0.25, 0.2108], ["Co", "4c", 0.3437, 0.25, 0.9333], ["Sn", "4c", 0.2071, 0.25, 0.6029]], "relaxed_in": "r²SCAN", "starting_structure": "a calculated one from the Materials Project"}, "values": {"is_altermagnet_without_4f_moments": true, "largest_spin_moment_within_a_sphere_without_4f_moments_μB": 1.64, "wave_type": "d", "mean_splitting_in_the_top_1_eV_of_filled_states_eV": 0.045, "mean_splitting_in_the_bottom_1_eV_of_empty_states_eV": 0.064, "largest_splitting_in_those_filled_states_eV": 0.338, "largest_spin_polarisation_of_a_current_percent": 7, "is_clearly_below_other_sorts_of_order": null, "best_other_order_less_best_altermagnet_meV_per_magnetic_atom": 14}, "ground_state": {"method": "r²SCAN", "program": "our DFT code", "energy_above_hull_meV_per_atom": 64, "magnetic_order_without_4f_moments": "antiferromagnetic"}, "notes_on_the_results": {"notes": ["In the calculated order, spins are parallel out to 3.41 Å, and opposed in 3/4 of the Co–Co pairs at 4.59 Å and in none at 5.67 Å. The real crystal's pattern can be another.", "It is an altermagnet, of d-wave type. No translation or inversion takes one spin's atoms to the other's, but a twofold screw rotation does. So the two spins' bands are split, with a sign that changes across two surfaces through Γ. Of the orders that were searched, the best that isn't an altermagnet lies 14 meV per Co higher. That compares the best order of each sort on the structure and k-points of the search's rougher runs, and so leaves out what each gains by relaxing. An order that alternates from cell to cell is no altermagnet. For each of the 7 distinct ways to double the cell, the one that is most like this order was also run, with no atom moved from this order's own relaxed structure. The lowest of those, which alternates across the (010) planes, lies 19 meV per Co higher. The energy that is given for the best other order counts the lowest of the doubled cells too.", "The splittings leave out spin–orbit coupling, and are between each band and the same band of the other spin at its k-point. The largest splitting found in the top 1 eV of the filled states is 0.34 eV, between −0.79 and −0.45 eV from the Fermi level, at a point near k = (0.21, 0.25, 0.25). Bands are paired in order of energy, which understates a splitting where they cross. By BoltzTraP2, at 300 K and with one relaxation time for both spins, a current is polarised by up to 7%, one way roughly along [1 0 1] and the other way roughly along [1 0 −1]. Here k is in the reciprocal axes of the conventional cell.", "The remaining notes are on the crystal's structure and ground state.", "Another structure of this formula, one built by analogy with a form of TbCoSi, in space group P4/nmm, lies 25 meV per atom below the crystal."]}, "run_times": {"this_property": ["BoltzTraP2, band interpolation and Boltzmann transport for one spin (12 atoms, 7 bands, 237 irreducible k-points): 3 s on 16 vCPUs (AMD EPYC).", "Our DFT code, r²SCAN single point, 8 runs (spin-polarised): from 21 s (12 atoms, 192 k-points) to 1.8 min (24 atoms, 96 k-points) on 16 vCPUs (AMD EPYC), summing to 7.0 min.", "Together these used 1.9 vCPU-hours."]}}